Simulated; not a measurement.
{"material": "amorphous SiO₂/largely crystalline HfO₂ with an oxide layer of 75% Te and 25% Dy", "family": "dipole layers between amorphous silica and largely crystalline hafnia", "design": {"dopant": "Te", "codopant": "Dy", "share": 25}, "added_cations_1e14_per_cm2": {"Dy": 1.81, "Te": 5.44}, "method": "Learned potentials made this structure. NEP89 quenched the two films, and PET-MAD relaxed them, and then, with every mass set to 25 u, melted the middle of the stack at 5000 K, held it at 3200 K for 4.5 ps, cooled it to 1400 K in 9 ps and then to 100 K, and relaxed it. r²SCAN in our DFT code at 500 eV (PAW, Γ point, dipole correction) then relaxed it for up to 12 steps, towards 0.12 eV/Å. Atoms tagged 0 stayed where the potentials put them, and those tagged 2 moved as one body. The undoped stacks' and crystalline oxides' values were calculated beforehand in our DFT code, with the same PAW files. A threshold shift is the vacuum step of a blank, which is the same stack with a layer of HfO₂, less this stack's. The learned potential is poor for open 4f shells, so it melted Y in place of Dy, and only the DFT relaxation tells the two apart. There Dy is trivalent, with its 4f electrons held in the core, so their levels are left out of the gap.", "check_against_measurements": "This method missed its check: for six elements, differences between mean shifts were 0.32 V off, where 0.25 was allowed and predicting no change gives 0.44. That supports a large change's direction, and not its size. The other quantities are unchecked. Measured with Dy alone, in other stacks: about −0.25 V from a 1 nm cap, of which an unknown share reached the interface (Van Elshocht et al., Journal of Vacuum Science and Technology B 27, 209, 2009). No measured shift was compared for Te.", "limits": "There is no silicon channel, gate metal or fixed charge, and the layer was put at the interface by hand. The potentials have no explicit long-range electrostatics. PET-MAD's energies favour large dipoles more than r²SCAN's do, so it probably exaggerates differences between layers. The slab's free faces can set its gap. The melt's height is fixed by an assumed volume for each oxide, which the added thickness mostly repeats.", "note": "This is one small glass. Its step scatters from glass to glass by 0.6 to 1.2 V, depending on the layer, so only the mean of many is a prediction. A state's shares are as our DFT code divides it among the atoms, and another division would give other shares.", "caution": "Some of these results are doubtful; see the notes after them.", "zero_of_the_shifts": "The blank only adds HfO₂ to HfO₂, which should shift nothing, yet its vacuum step lies 0.26 ± 0.05 V from that of the stack with no layer, for an unknown cause. So the zero of these shifts is unsure by about that much, and those from the blank were mostly more negative than the measured ones.", "threshold_shift_of_all_cells_V": {"mean": -0.775, "standard_error": 0.076, "cells": 127, "mean_from_the_stack_with_no_layer": -0.503}, "r2SCAN": {"vacuum_step_hafnia_less_silica_eV": 0.147, "slab_gap_eV": 2.876, "highest_filled_state_shares": {"O": 0.95, "Si": 0.0, "Hf": 0.05, "Te": 0.0, "Dy": 0.0}, "lowest_empty_state_shares": {"O": 0.44, "Si": 0.0, "Hf": 0.01, "Te": 0.54, "Dy": 0.01}, "threshold_shift_V": -1.437, "largest_force_left_eV_per_angstrom": 0.096, "dopants": {"Dy": {"effective_coordination_number": 4.79, "oxygen_bond_angstrom": 2.184, "share_of_its_oxygens_on_Si": 0.2, "share_of_its_oxygens_on_Hf": 0.3}, "Te": {"effective_coordination_number": 3.24, "oxygen_bond_angstrom": 1.906, "share_of_its_oxygens_on_Si": 0.12, "share_of_its_oxygens_on_Hf": 0.47}}, "Si_O_Si_bridges": 46, "oxygens_on_one_Si": 4, "O_O_bonds": 0}, "structure_from_the_learned_potentials": {"cell_angstrom": [10.5, 10.5, 30.0], "elements": "O O O Si O Si Si Si Si O O O Si O O Si O O Si O Si O O Si O Si O Si O Si O O O O O Si O O Si O Si O O O O O O Si O O O O O O O Si O Si Si Si Si O Si O O O O O Si O O O O Hf O Hf Hf O O O O O O O O O Hf Hf O O O Hf O Hf O O O O Hf O Hf O O O Hf O Hf Hf O O O O Hf Hf Hf O Hf Hf O Hf O O O Hf Hf Hf O O O Hf O Hf O O O O O O O O Hf O O O O O O Te O O Te O Te Te Te O O Te O Dy Dy O O O O O O", "tags": "10100111100101111100001100001000111111010101001000010001111010110101010022122122122221112121112222212211211121221221111211112212122111212111122211111111111111111111111", "positions_angstrom": [[2.242, 5.093, 10.592], [8.64, 5.703, 7.617], [2.639, 9.941, 9.055], [5.654, 4.928, 6.808], [6.681, 10.021, 8.917], [6.254, 1.082, 9.17], [1.798, 5.268, 12.168], [1.378, 8.279, 11.846], [1.348, 4.693, 9.291], [6.353, 4.644, 8.254], [8.553, 8.902, 7.499], [9.304, 1.096, 11.728], [1.719, 0.686, 8.598], [8.394, 9.458, 14.879], [9.495, 6.129, 11.422], [10.25, 0.113, 10.835], [5.057, 1.252, 10.247], [0.184, 9.4, 11.866], [2.967, 1.622, 6.029], [2.766, 3.223, 5.718], [8.082, 9.222, 8.997], [2.188, 3.916, 8.087], [7.906, 7.791, 9.815], [3.891, 3.441, 13.595], [8.873, 7.211, 5.47], [7.969, 4.474, 8.464], [9.904, 9.843, 5.458], [2.728, 4.519, 6.672], [0.479, 4.35, 12.399], [0.227, 0.651, 5.999], [0.451, 7.987, 6.84], [4.494, 1.259, 5.536], [8.547, 3.527, 11.864], [9.265, 10.02, 9.713], [8.104, 4.963, 9.965], [2.838, 8.408, 9.401], [0.939, 0.964, 10.055], [4.801, 7.692, 12.953], [8.563, 2.838, 6.076], [5.345, 3.953, 13.984], [8.208, 5.837, 6.047], [7.515, 1.894, 9.875], [2.876, 1.287, 7.623], [6.695, 1.702, 12.314], [8.455, 3.114, 7.69], [5.592, 3.574, 5.942], [1.43, 6.826, 12.597], [9.53, 8.482, 6.286], [0.432, 0.506, 7.615], [6.58, 5.996, 5.999], [1.726, 0.815, 5.337], [1.571, 7.94, 10.286], [4.114, 5.325, 6.933], [0.811, 6.047, 8.626], [7.326, 1.817, 5.661], [8.019, 6.467, 10.743], [5.008, 10.187, 12.285], [5.17, 1.245, 11.868], [4.188, 8.829, 11.959], [1.43, 6.865, 7.374], [8.022, 2.039, 11.427], [1.761, 5.754, 6.223], [9.782, 4.494, 11.292], [0.008, 3.952, 9.895], [8.563, 4.352, 5.391], [2.654, 9.111, 12.427], [5.712, 1.647, 7.775], [4.154, 8.317, 10.399], [5.797, 2.002, 6.204], [6.929, 6.312, 11.864], [2.737, 7.598, 8.004], [9.898, 2.016, 5.695], [8.218, 3.038, 22.849], [9.692, 10.037, 24.234], [1.556, 1.132, 20.942], [9.694, 3.037, 24.234], [1.855, 8.286, 23.131], [6.828, 8.273, 21.019], [0.488, 4.785, 24.602], [2.968, 6.536, 22.846], [4.057, 2.209, 12.51], [5.689, 6.538, 22.652], [8.547, 1.288, 24.663], [3.296, 4.787, 24.66], [8.216, 6.54, 22.85], [2.614, 8.47, 17.237], [5.519, 3.05, 20.536], [2.951, 8.193, 19.329], [0.487, 8.287, 24.605], [3.814, 10.03, 19.156], [5.688, 10.037, 22.653], [5.384, 10.048, 20.562], [4.309, 4.739, 20.788], [0.153, 6.549, 20.479], [0.441, 3.036, 22.646], [5.736, 1.286, 24.609], [2.97, 3.037, 22.846], [8.547, 8.289, 24.663], [4.442, 3.036, 24.236], [8.238, 4.94, 17.129], [7.105, 1.288, 23.138], [3.294, 1.288, 24.659], [3.737, 6.622, 15.288], [6.787, 6.502, 19.086], [7.107, 4.788, 23.136], [7.818, 8.305, 17.23], [5.46, 6.491, 20.546], [0.076, 10.058, 20.497], [0.439, 10.036, 22.647], [6.846, 4.766, 21.002], [0.439, 6.537, 22.647], [8.548, 4.79, 24.662], [8.041, 8.288, 19.35], [7.103, 8.288, 23.139], [1.857, 4.785, 23.131], [4.005, 6.494, 18.981], [2.832, 4.756, 19.395], [2.854, 1.353, 19.36], [9.195, 10.016, 18.998], [4.439, 10.036, 24.237], [1.57, 8.341, 20.811], [4.099, 3.057, 18.9], [9.553, 4.798, 20.717], [8.086, 4.816, 19.238], [1.856, 1.287, 23.13], [9.692, 6.537, 24.234], [9.549, 8.304, 20.83], [5.736, 4.786, 24.607], [1.581, 3.054, 19.194], [4.44, 6.536, 24.236], [5.691, 3.036, 22.652], [8.022, 1.273, 19.229], [2.924, 1.498, 17.208], [9.281, 6.61, 19.001], [3.294, 8.287, 24.658], [4.349, 8.231, 20.8], [0.487, 1.288, 24.602], [6.84, 1.314, 20.978], [1.575, 4.89, 21.002], [6.804, 3.063, 19.019], [0.091, 3.029, 20.517], [2.967, 10.037, 22.847], [8.216, 10.038, 22.85], [5.735, 8.287, 24.612], [2.811, 4.48, 17.167], [6.608, 6.805, 14.885], [8.626, 3.944, 14.631], [1.419, 9.973, 16.72], [1.272, 10.316, 18.609], [3.115, 2.865, 14.912], [3.947, 3.004, 16.7], [0.116, 5.593, 15.783], [8.566, 0.833, 15.449], [9.606, 4.054, 16.22], [8.849, 7.801, 15.828], [9.282, 3.007, 18.929], [1.512, 6.42, 18.854], [5.047, 7.84, 14.865], [9.504, 1.283, 20.755], [1.932, 6.444, 16.587], [7.06, 5.028, 13.582], [10.311, 0.725, 16.137], [7.699, 1.165, 17.033], [4.317, 1.368, 20.774], [0.19, 8.376, 16.417], [3.008, 4.676, 13.025], [6.692, 10.042, 19.099]]}, "structure_after_r2SCAN": {"cell_angstrom": [10.5, 10.5, 30.0], "elements": "O O O Si O Si Si Si Si O O O Si O O Si O O Si O Si O O Si O Si O Si O Si O O O O O Si O O Si O Si O O O O O O Si O O O O O O O Si O Si Si Si Si O Si O O O O O Si O O O O Hf O Hf Hf O O O O O O O O O Hf Hf O O O Hf O Hf O O O O Hf O Hf O O O Hf O Hf Hf O O O O Hf Hf Hf O Hf Hf O Hf O O O Hf Hf Hf O O O Hf O Hf O O O O O O O O Hf O O O O O O Te O O Te O Te Te Te O O Te O Dy Dy O O O O O O", "tags": "10100111100101111100001100001000111111010101001000010001111010110101010022122122122221112121112222212211211121221221111211112212122111212111122211111111111111111111111", "positions_angstrom": [[2.317, 5.121, 10.583], [8.64, 5.703, 7.617], [2.648, 9.943, 9.037], [5.654, 4.928, 6.808], [6.681, 10.021, 8.917], [6.278, 1.1, 9.18], [1.939, 5.289, 12.18], [1.443, 8.29, 11.833], [1.389, 4.711, 9.307], [6.353, 4.644, 8.254], [8.553, 8.902, 7.499], [9.344, 1.076, 11.728], [1.719, 0.686, 8.598], [8.954, 9.887, 15.048], [9.573, 6.099, 11.387], [10.268, 0.093, 10.831], [5.099, 1.318, 10.27], [0.221, 9.378, 11.85], [2.967, 1.622, 6.029], [2.766, 3.223, 5.718], [8.082, 9.222, 8.997], [2.188, 3.916, 8.087], [7.968, 7.778, 9.784], [4.063, 3.516, 13.669], [8.873, 7.211, 5.47], [7.969, 4.474, 8.464], [9.904, 9.843, 5.458], [2.728, 4.519, 6.672], [0.622, 4.371, 12.443], [0.227, 0.651, 5.999], [0.451, 7.987, 6.84], [4.494, 1.259, 5.536], [8.674, 3.509, 11.862], [9.273, 10.017, 9.709], [8.081, 4.961, 9.959], [2.875, 8.416, 9.391], [0.955, 0.95, 10.055], [4.85, 7.758, 12.955], [8.563, 2.838, 6.076], [5.533, 4.036, 13.97], [8.208, 5.837, 6.047], [7.562, 1.898, 9.868], [2.876, 1.287, 7.623], [6.774, 1.712, 12.314], [8.455, 3.114, 7.69], [5.592, 3.574, 5.942], [1.544, 6.844, 12.589], [9.53, 8.482, 6.286], [0.432, 0.506, 7.615], [6.58, 5.996, 5.999], [1.726, 0.815, 5.337], [1.618, 7.935, 10.277], [4.114, 5.325, 6.933], [0.811, 6.047, 8.626], [7.326, 1.817, 5.661], [8.092, 6.455, 10.719], [5.068, 10.224, 12.265], [5.241, 1.293, 11.895], [4.248, 8.87, 11.932], [1.43, 6.865, 7.374], [8.088, 2.051, 11.424], [1.761, 5.754, 6.223], [9.908, 4.477, 11.364], [0.083, 3.948, 9.94], [8.563, 4.352, 5.391], [2.708, 9.162, 12.373], [5.712, 1.647, 7.775], [4.203, 8.348, 10.372], [5.797, 2.002, 6.204], [7.018, 6.415, 11.86], [2.737, 7.598, 8.004], [9.898, 2.016, 5.695], [8.569, 3.211, 22.983], [10.043, 10.21, 24.368], [1.922, 1.292, 21.069], [10.045, 3.21, 24.368], [2.206, 8.46, 23.265], [7.194, 8.457, 21.131], [0.839, 4.958, 24.736], [3.319, 6.71, 22.98], [4.166, 2.246, 12.608], [6.04, 6.712, 22.786], [8.898, 1.462, 24.796], [3.647, 4.96, 24.794], [8.567, 6.713, 22.984], [3.029, 8.642, 17.379], [5.886, 3.221, 20.672], [3.332, 8.39, 19.496], [0.838, 8.461, 24.739], [4.232, 10.212, 19.286], [6.039, 10.21, 22.787], [5.786, 10.222, 20.688], [4.67, 4.905, 20.917], [0.507, 6.714, 20.628], [0.792, 3.21, 22.78], [6.087, 1.46, 24.743], [3.321, 3.21, 22.98], [8.898, 8.462, 24.797], [4.793, 3.209, 24.37], [8.379, 5.052, 17.246], [7.456, 1.462, 23.272], [3.646, 1.461, 24.793], [3.831, 6.796, 15.308], [7.159, 6.695, 19.211], [7.458, 4.961, 23.27], [8.362, 8.434, 17.307], [5.828, 6.678, 20.674], [0.446, 10.225, 20.64], [0.79, 10.209, 22.781], [7.202, 4.948, 21.118], [0.79, 6.711, 22.781], [8.899, 4.963, 24.796], [8.428, 8.454, 19.456], [7.454, 8.462, 23.273], [2.208, 4.959, 23.265], [4.374, 6.677, 19.121], [3.201, 4.938, 19.543], [3.234, 1.523, 19.518], [9.602, 10.193, 19.124], [4.79, 10.21, 24.371], [1.927, 8.529, 20.953], [4.468, 3.24, 18.979], [9.902, 4.964, 20.878], [8.443, 4.982, 19.393], [2.207, 1.461, 23.264], [10.043, 6.711, 24.368], [9.901, 8.466, 20.944], [6.087, 4.96, 24.74], [1.974, 3.224, 19.35], [4.79, 6.709, 24.37], [6.042, 3.21, 22.786], [8.411, 1.447, 19.37], [3.287, 1.656, 17.339], [9.665, 6.739, 19.119], [3.645, 8.46, 24.792], [4.713, 8.413, 20.951], [0.838, 1.461, 24.736], [7.202, 1.469, 21.103], [1.93, 5.067, 21.127], [7.18, 3.215, 19.169], [0.46, 3.212, 20.647], [3.318, 10.211, 22.981], [8.567, 10.211, 22.984], [6.086, 8.46, 24.746], [3.107, 4.665, 17.284], [6.627, 7.084, 14.957], [8.895, 4.59, 14.592], [1.925, 10.207, 16.853], [1.71, 10.459, 18.736], [3.343, 3.02, 15.043], [4.238, 3.207, 16.82], [0.222, 6.025, 16.094], [9.175, 1.194, 15.696], [9.756, 4.41, 16.224], [9.353, 8.128, 15.84], [9.677, 3.211, 19.034], [1.887, 6.621, 19.016], [5.067, 8.062, 14.86], [9.87, 1.467, 20.882], [2.201, 6.662, 16.807], [7.105, 5.364, 13.702], [10.838, 1.007, 16.516], [8.124, 1.371, 17.176], [4.682, 1.557, 20.911], [0.661, 8.619, 16.453], [3.158, 4.707, 13.024], [7.095, 10.207, 19.208]]}, "notes_on_the_results": {"known_limit": "Where our DFT code holds a lanthanide's 4f shell in the core, it uses pslibrary's PAW files with an added f projector. That projector was set by agreement with VASP, so a repeat in VASP isn't wholly independent. "}, "run_times": ["melt and quench of 2 cells with the learned potential PET-MAD, 64 runs (167 atoms): 2,079 to 9,464 s each on 4 vCPUs (AMD EPYC, Intel Xeon).", "r²SCAN relaxation in our DFT code, 127 runs (167 atoms): 166 to 764 s each on 16 vCPUs (AMD EPYC, Intel Xeon).", "HSE06 single point in our DFT code, 4 runs (167 atoms): 463 to 773 s each on 16 vCPUs (AMD EPYC)."]}